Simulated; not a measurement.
{"formula": "TaV2Co5", "space_group": "I4/mmm", "property": "optical response and colour of a metal", "method": {"name": "r²SCAN", "program": "dft", "known_error": "In our tests on 21 metals, its reflectance near 633 nm missed the measured one by 4 percentage points in the median, but by 19 to 28 in copper, TiN and AuAl₂, and in an earlier test by 38 in VN."}, "notes": ["The spectrum is that of independent particles, without local fields or spin–orbit coupling. The free electrons' damping isn't calculated, but taken as 0.1 eV. The transitions between bands are smeared by 0.1 eV, and their lifetimes, which would smooth peaks and dips, are left out.", "A reflectance is a flat surface's at normal incidence, and the colour is that of its mirror reflection in daylight. They and ε are means over polarisations. The film is free-standing and has that mean ε, and the sunlight is AM1.5G. The sphere is far smaller than the wavelength, and a value for a range is a mean over photon energy. The dip is the lowest clear local minimum from 390 to 750 nm, and its place is only rough.", "These are the figures of the magnetic order that is given, and can change much with that order. The plasma energy and colour can be far off if the moments are false.", "The lowest plasmon is taken as the first energy at which ε₁ rises through zero with an ε₂ under 2, or under 5 if that zero is sharp. The strongest peak of energy loss can lie far higher. Over 8 eV ε₁ often grazes zero, so the plasmon can be many eV wide, and another zero could have counted. Its energy hasn't been tested against measurement.", "The remaining notes are on the crystal's structure and ground state.", "r²SCAN puts the magnetic metals Cr, Fe and Co too low in energy beside many of their compounds, so one that has been made can seem unstable, most of all where that element is among its competing phases.", "r²SCAN can give a metal moments that are too large, or that the real one lacks, and can choose the wrong order."], "caution": "The crystal's structure or ground state is in some doubt; see the notes after the results.", "structure": {"cell": {"a": 4.088, "c": 11.79}, "sites": [["Ta", "2a", 0, 0, 0], ["V", "4e", 0, 0, 0.2577], ["Co", "2b", 0, 0, 0.5], ["Co", "8g", 0, 0.5, 0.129]], "relaxed_in": "r²SCAN", "starting_structure": "a calculated one from the Alexandria database"}, "values": {"unscreened_plasma_energy_of_free_electrons_eV": 2.96, "least_unscreened_plasma_energy_over_polarisations_eV": 2.79, "polarisation_of_plasmon_and_onset": "none, as they are those of the mean ε", "lowest_plasmon_eV": 16.13, "interband_onset_eV": null, "reflectance_percent": {"450 nm": 54, "550 nm": 54, "633 nm": 56, "650 nm": 57}, "permittivity_at_633_nm": {"ε1": 9.0, "ε2": 29}, "dip_in_reflectance": {"wavelength_nm": 530, "reflectance_percent": 53}, "interband_ε2": {"0.5 eV": 47, "0.75 eV": 30, "1 eV": 30, "1.25 eV": 25, "1.5 eV": 26, "2 eV": 29, "3 eV": 26, "5 eV": 11}, "colour_CIELAB": {"L*": 79, "a*": 2, "b*": 0, "C*": 2}, "sunlight_absorbed_by_an_opaque_piece_percent": 44, "daylight_through_a_10_nm_film_percent": 16, "width_of_hyperbolic_range_eV": 0.0, "absorption_of_a_small_sphere_in_water_um2_per_um3": {"400 to 700 nm": 8.4, "700 to 1350 nm": 3.3}, "mean_interband_ε2_from_800_to_2500_nm": 30}, "ground_state": {"method": "r²SCAN", "program": "dft", "energy_above_hull_meV_per_atom": 54, "magnetic_order": "ferromagnetic"}, "notes_on_the_results": {"notes": ["The free electrons' plasma energy is 2.96 eV (3.0 across c and 2.8 along c). The mean ε₁ first rises through zero at 0.63 eV, but with an ε₂ of 38 that is too damped to count as a plasmon. The lowest zero that is sharp, or has little loss, is the plasmon at 16.13 eV.", "Up to 8 eV, the mean ε₂ of the transitions between bands has a local peak of 34 at 1.8 eV. It is already over 1 at 0.3 eV, the lowest energy that is looked at, so no onset is given. A clear window, in which it stays under 1 just above the plasmon, is looked for only where the plasmon lies under 5 eV.", "The absorption of a small sphere of it in water has no strong, clear peak between 0.5 and 5 eV, but rises to 44 μm² per μm³ by 5 eV. The sphere's plasmon needs ε₁ near −3.5 and a small ε₂.", "From 3.23 eV to 3.31 eV, ε₁ is negative for one polarisation and positive for another, and that is the widest of several such stretches. But to count as hyperbolic it has to be larger in size than ε₂ in both, and no such range is 0.05 eV wide. Within that stretch it comes nearest at 3.28 eV, where ε is 0.99 + 28i across c and −1.1 + 29i along c.", "The remaining notes are on the crystal's structure and ground state.", "The crystal's relaxation moved far from the starting structure."]}, "run_times": {"this_property": ["r²SCAN single point with independent-particle optics (8 atoms, 864 k-points, 140 bands, k·p interpolation between the k-points, spin-polarised): 3.5 min on 4 vCPUs (AMD EPYC)."]}}